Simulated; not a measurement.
{"title": "The residual resistivity of HfN (rock salt) with B on sites of N, 2.9 for each 100 of all its sites, which is 6% of its N sites", "composition, at.%": {"Hf": 50.0, "N": 47.1, "B": 2.9}, "the perfect crystal": "HfN (rock salt), Fm-3m (225)", "series": ["The residual resistivity of HfN (rock salt) with B on sites of N", "The residual resistivity of HfN (rock salt) with defects, about 3 for each 100 of all the crystal's sites", "The residual resistivity of nitrides with B on sites of N, about 3 for each 100 of all the crystal's sites"], "method": "The Kubo–Greenwood formula, summed by our own script on the levels and velocities of plane-wave PAW DFT in VASP 6.6.1, in r²SCAN, PBEsol and LDA, all on structures that PBEsol relaxed at 520 eV on 2×2×2 k-points. Each method has one self-consistent run on each cell, on 8 other inequivalent k-points, at 400 eV, with a Gaussian smearing of 0.1 eV and the PBE PAW datasets B, N and Hf_pv. The runs have no spin, and no moments were tried. A periodic cell conducts perfectly by itself, so each one's conductivity, as a mean over directions, was summed with an added scattering rate η of 0.1 to 0.5 eV (a Lorentzian's half width), and fitted to 1/(ρ + aη) + cη. The result is the cells' mean ρ, and the extrapolation is our own. The atoms are at rest, so it leaves out phonons, as well as grain boundaries, surfaces, spin–orbit coupling and localisation beyond the cell.", "structures found by": "Three supercells of different shapes each had 104 Hf and 104 N sites. In each, 6 random N atoms were replaced by B. Each cell was shaken and relaxed on the learned potential PET-MAD, and PBEsol then relaxed its atoms and its cell. The disorder is frozen in, and wasn't annealed. We didn't calculate whether the crystal would hold so much, or would hold it in this form, so a real film may instead have other defects, clusters or a second phase.", "our tests": "We compared about 680 of our results with about 3 defects for each 100 sites, in PBEsol, with the dilute limit by another method and program, which they needn't match exactly. In hosts with ample carriers, about 530 defects with no spin gave a median of 0.99 times that limit, with four fifths between 0.78 and 1.22 times, and all between 0.3 and 2.5. Another 70 weak scatterers, whose limit is under 5 µΩ·cm, gave 0.8 to 2.3 times, and 34 that were run with spin 0.2 to 1.9. In semimetals and other hosts with few carriers, 46 gave 0.1 to 3.3 times. That leaves out the cases that we call unresolved and ten whose guests lay in another place, and no larger amount was compared. The functionals share these errors, so their spread is no bound on them.", "lab check": "This method narrowly passed its lab check on crystals. r²SCAN (or PBEsol, for three with moments) was off by a factor of 1.32 on average, where our limit for passing is 1.35, against the measured residual resistivities of 21 crystals with 2 to 26% of vacancies or solutes. It gave 0.6 to 1.3 times the measured value, but 3.5 times for one nitride whose perfect crystal is unstable. It put in the right order all ten pairs that differ only in amount, and whose measured values differ by over 20%. None had interstitials or exchanged atoms, and none was of NiAl, TiN, Ru, Mo, Rh or Ir.", "results": {"r²SCAN": {"the residual resistivity, in µΩ·cm": 4.7, "the same from each cell alone, µΩ·cm": [4.5, 5.1, 4.5], "the same from η of 0.2 to 0.6 eV, µΩ·cm": 5.4, "the same for the perfect crystal, which should give zero, µΩ·cm": 0.1, "states at the Fermi level, per eV and atom": 0.3, "the perfect crystal's states there": 0.28}, "PBEsol": {"the residual resistivity, in µΩ·cm": 4.8, "the same from each cell alone, µΩ·cm": [4.9, 5.1, 4.4], "the same from η of 0.2 to 0.6 eV, µΩ·cm": 5.5, "the same for the perfect crystal, which should give zero, µΩ·cm": 0.1, "states at the Fermi level, per eV and atom": 0.31, "the perfect crystal's states there": 0.29}, "LDA": {"the residual resistivity, in µΩ·cm": 4.8, "the same from each cell alone, µΩ·cm": [5.0, 5.2, 4.3], "the same from η of 0.2 to 0.6 eV, µΩ·cm": 5.5, "the same for the perfect crystal, which should give zero, µΩ·cm": 0.1, "states at the Fermi level, per eV and atom": 0.31, "the perfect crystal's states there": 0.29}}, "the methods' range, as % of their mean": 2, "the resistivity over the number of defects for each 100 of all the sites, µΩ·cm": {"r²SCAN": 1.6, "PBEsol": 1.7, "LDA": 1.7}, "each element's rough share of the states at the Fermi level within the atoms' spheres, in r²SCAN, %": {"Hf": 83, "N": 16, "B": 1}, "the relaxed cells, in PBEsol": {"density, g/cm³": 13.9, "the perfect crystal's density, g/cm³": 14.1, "swelling over the perfect crystal with as many sites, % by volume (unsure by 0.5 points or more)": 1.2, "the largest principal strain of any cell against the perfect crystal, at equal volumes, % (unsure by up to 2 points)": 0.2, "rms move of the atoms from their sites, Å": 0.02, "shortest and typical distance from an atom of the first element to the nearest of the second, Å": {"B–B": [3.2, 4.8], "B–N": [3.18, 3.19], "B–Hf": [2.25, 2.25], "N–N": [3.11, 3.15], "N–Hf": [2.23, 2.24], "Hf–Hf": [3.14, 3.17]}}, "the first cell": {"vectors, Å": [[6.76, -9.022, 6.771], [-11.257, -6.75, 0.012], [4.518, -6.755, -11.281]], "atoms, Å": [["B", 0.01, -15.77, -4.5], ["B", -2.23, -11.26, -6.76], ["B", 2.26, -13.52, 0.01], ["B", 2.26, -4.5, -4.51], ["B", 4.5, -6.76, 0.0], ["B", 2.28, -18.03, -4.5], ["N", -2.27, -18.04, -4.5], ["N", -2.22, -8.98, -9.02], ["N", 6.77, -15.78, -2.25], ["N", 9.03, -13.53, -2.26], ["N", 0.0, -18.04, -2.2], ["N", 2.29, -11.27, -6.77], ["N", 4.52, -9.01, -6.77], ["N", -4.5, -13.54, -6.76], ["N", 2.28, -13.48, -4.53], ["N", 4.51, -11.26, -4.5], ["N", -4.51, -15.76, -4.5], ["N", 2.29, -15.78, -2.23], ["N", 4.53, -13.52, -2.26], ["N", 6.76, -11.27, -2.25], ["N", -2.26, -15.77, -2.23], ["N", -4.51, -9.01, -6.74], ["N", 4.54, -15.78, 0.0], ["N", 6.76, -13.52, -0.02], ["N", -2.24, -18.0, -0.01], ["N", 0.03, -8.98, -6.77], ["N", 2.26, -6.77, -6.79], ["N", -6.74, -11.26, -6.78], ["N", -2.25, -13.52, -4.48], ["N", 0.04, -11.25, -4.48], ["N", 2.25, -9.02, -4.5], ["N", 4.53, -6.78, -4.53], ["N", -4.49, -11.27, -4.48], ["N", 0.0, -13.5, -2.25], ["N", 2.26, -11.25, -2.27], ["N", 4.51, -9.03, -2.27], ["N", -4.48, -13.51, -2.27], ["N", 0.0, -15.79, 0.03], ["N", 4.53, -11.26, 0.0], ["N", -4.48, -15.78, 0.01], ["N", -4.5, -6.77, -4.48], ["N", 4.51, -13.52, 2.29], ["N", 6.74, -11.25, 2.26], ["N", -2.24, -15.75, 2.27], ["N", -2.24, -8.99, -4.48], ["N", -0.01, -6.76, -4.5], ["N", -6.73, -8.98, -4.49], ["N", -2.24, -11.26, -2.24], ["N", 0.01, -9.0, -2.26], ["N", 2.23, -6.77, -2.25], ["N", -6.73, -11.24, -2.25], ["N", -2.24, -13.51, 0.01], ["N", -0.01, -11.24, 0.0], ["N", 2.24, -9.01, 0.0], ["N", -4.48, -11.24, 0.0], ["N", -0.01, -13.51, 2.28], ["N", 2.26, -11.25, 2.29], ["N", 4.51, -9.04, 2.28], ["N", -4.48, -13.51, 2.29], ["N", -6.75, -6.74, -2.24], ["N", 2.25, -13.52, 4.54], ["N", 4.52, -11.28, 4.51], ["N", -4.49, -15.78, 4.52], ["N", -4.5, -9.01, -2.25], ["N", -2.25, -6.75, -2.26], ["N", -0.01, -4.5, -2.24], ["N", -9.0, -8.99, -2.22], ["N", -2.25, -9.01, 0.0], ["N", -0.01, -6.75, 0.0], ["N", 2.24, -4.49, 0.02], ["N", -6.75, -8.99, 0.01], ["N", -2.25, -11.25, 2.25], ["N", 0.01, -9.01, 2.27], ["N", 2.24, -6.76, 2.28], ["N", -6.75, -11.25, 2.3], ["N", -2.24, -13.53, 4.5], ["N", 0.02, -11.26, 4.5], ["N", 2.26, -9.02, 4.51], ["N", 4.51, -6.78, 4.52], ["N", 0.0, -18.04, -6.8], ["N", -6.73, -4.51, -0.01], ["N", 6.8, -18.03, -4.5], ["N", 9.04, -15.78, -4.51], ["N", 0.01, -20.32, -4.5], ["N", -4.51, -6.75, 0.01], ["N", -2.25, -4.5, 0.01], ["N", 0.02, -2.27, 0.0], ["N", -9.0, -6.77, 0.01], ["N", -4.5, -9.01, 2.25], ["N", -2.26, -6.76, 2.26], ["N", 0.01, -4.51, 2.27], ["N", -4.48, -15.77, -9.01], ["N", 2.29, -15.75, -6.8], ["N", 4.52, -13.52, -6.77], ["N", 6.78, -11.28, -6.76], ["N", -2.25, -15.79, -6.78], ["N", 4.56, -15.76, -4.5], ["N", 6.77, -13.53, -4.5], ["N", -2.23, -13.53, -9.03], ["N", 0.03, -11.26, -9.03], ["N", 2.27, -9.01, -9.02], ["N", 4.52, -6.76, -9.03], ["N", -4.51, -11.28, -9.02], ["N", 0.04, -13.52, -6.78], ["Hf", 6.77, -13.52, -6.75], ["Hf", 2.27, -20.29, -4.51], ["Hf", 4.53, -18.02, -4.51], ["Hf", 6.8, -15.78, -4.51], ["Hf", 9.02, -13.54, -4.51], ["Hf", 0.02, -13.51, -9.02], ["Hf", 2.28, -11.26, -9.02], ["Hf", 4.52, -9.01, -9.02], ["Hf", -2.24, -18.03, -6.74], ["Hf", 0.02, -15.78, -6.76], ["Hf", 2.28, -13.51, -6.77], ["Hf", 4.53, -11.27, -6.76], ["Hf", 0.0, -18.05, -4.5], ["Hf", 2.29, -15.75, -4.51], ["Hf", 4.53, -13.51, -4.52], ["Hf", 6.75, -11.27, -4.51], ["Hf", 0.01, -20.29, -2.26], ["Hf", 2.27, -18.03, -2.24], ["Hf", 4.52, -15.76, -2.25], ["Hf", 6.78, -13.52, -2.26], ["Hf", -4.48, -13.52, -9.01], ["Hf", -2.24, -11.26, -9.02], ["Hf", 0.03, -9.0, -9.02], ["Hf", 2.27, -6.76, -9.03], ["Hf", -4.5, -15.78, -6.75], ["Hf", -2.23, -13.52, -6.76], ["Hf", 0.03, -11.25, -6.76], ["Hf", 2.28, -9.02, -6.76], ["Hf", 4.5, -6.76, -6.78], ["Hf", -2.24, -15.78, -4.5], ["Hf", 0.01, -13.51, -4.52], ["Hf", 2.28, -11.25, -4.52], ["Hf", 4.5, -9.02, -4.52], ["Hf", -2.24, -18.02, -2.25], ["Hf", 0.02, -15.77, -2.24], ["Hf", 2.26, -13.52, -2.25], ["Hf", 4.51, -11.28, -2.25], ["Hf", 0.01, -18.04, 0.03], ["Hf", 2.26, -15.78, 0.02], ["Hf", 4.52, -13.52, 0.01], ["Hf", 6.77, -11.28, 0.01], ["Hf", -4.49, -11.27, -6.75], ["Hf", -2.24, -9.0, -6.75], ["Hf", 0.02, -6.74, -6.76], ["Hf", 2.26, -4.5, -6.77], ["Hf", -4.49, -13.51, -4.52], ["Hf", -2.22, -11.26, -4.5], ["Hf", 0.0, -9.0, -4.51], ["Hf", 2.26, -6.76, -4.52], ["Hf", -4.51, -15.76, -2.24], ["Hf", -2.23, -13.52, -2.24], ["Hf", 0.01, -11.25, -2.24], ["Hf", 2.26, -9.0, -2.25], ["Hf", 4.5, -6.75, -2.26], ["Hf", -2.24, -15.76, 0.02], ["Hf", 0.01, -13.52, 0.02], ["Hf", 2.26, -11.26, 0.01], ["Hf", 4.51, -9.02, 0.0], ["Hf", -2.24, -18.01, 2.27], ["Hf", 0.01, -15.76, 2.28], ["Hf", 2.25, -13.52, 2.28], ["Hf", 4.5, -11.28, 2.25], ["Hf", -6.74, -11.26, -4.51], ["Hf", -4.48, -9.02, -4.49], ["Hf", -2.26, -6.74, -4.51], ["Hf", 0.0, -4.5, -4.51], ["Hf", -4.49, -11.26, -2.23], ["Hf", -2.24, -9.0, -2.24], ["Hf", -0.01, -6.75, -2.25], ["Hf", 2.26, -4.51, -2.25], ["Hf", -4.5, -13.51, 0.01], ["Hf", -2.24, -11.26, 0.01], ["Hf", 0.0, -9.0, 0.0], ["Hf", 2.25, -6.75, 0.01], ["Hf", -4.5, -15.76, 2.26], ["Hf", -2.25, -13.5, 2.26], ["Hf", 0.01, -11.26, 2.25], ["Hf", 2.26, -9.0, 2.25], ["Hf", 4.51, -6.76, 2.26], ["Hf", -2.24, -15.77, 4.52], ["Hf", 0.0, -13.51, 4.52], ["Hf", 2.27, -11.26, 4.53], ["Hf", 4.51, -9.03, 4.53], ["Hf", -6.75, -9.0, -2.25], ["Hf", -4.5, -6.75, -2.24], ["Hf", -2.26, -4.5, -2.24], ["Hf", 0.01, -2.25, -2.26], ["Hf", -6.75, -11.25, 0.02], ["Hf", -4.5, -9.0, -0.01], ["Hf", -2.26, -6.75, 0.0], ["Hf", -0.01, -4.51, 0.01], ["Hf", -4.5, -11.27, 2.24], ["Hf", -2.25, -9.01, 2.24], ["Hf", -0.01, -6.76, 2.26], ["Hf", 2.26, -4.52, 2.27], ["Hf", -4.49, -13.53, 4.54], ["Hf", -2.25, -11.26, 4.51], ["Hf", 0.02, -9.02, 4.52], ["Hf", -9.0, -9.01, 0.02], ["Hf", -6.75, -6.75, 0.0], ["Hf", -4.49, -4.5, 0.01], ["Hf", -2.23, -2.25, 0.0], ["Hf", 0.0, -0.03, 0.0], ["Hf", -6.75, -9.01, 2.26]]}, "run_times": ["relaxations with the learned potential PET-MAD, and not DFT, 4 runs (208 atoms): 17 to 28 s each on 4 vCPUs (AMD EPYC, Intel Xeon).", "PBEsol relaxation, in VASP, 4 runs (208 atoms): 1,002 to 1,750 s each on 32 vCPUs (AMD EPYC, Intel Xeon).", "r²SCAN single point with optical matrix elements, in VASP, 6 runs (208 atoms): 1,180 to 2,591 s each on 32 vCPUs (AMD EPYC, Intel Xeon).", "PBEsol single point with optical matrix elements, in VASP, 6 runs (208 atoms): 1,221 to 2,229 s each on 32 vCPUs (AMD EPYC, Intel Xeon).", "LDA single point with optical matrix elements, in VASP, 6 runs (208 atoms): 1,172 to 2,582 s each on 32 vCPUs (AMD EPYC)."]}